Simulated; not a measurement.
{"formula": "AgNb3O8", "space_group": "Ibam", "property": "surface energy and band edges", "of": {"face": "(1 0 1)", "termination": "half a plane of O, with 2 O at 0.54 Å beneath it as cut"}, "method": {"name": "r²SCAN on a slab, with HSE06 for the band edges that are marked so", "program": "dft", "known_error": "In our tests on ten faces, ionisation energies were on average 0.4 eV off in HSE06 and 0.8 in r²SCAN, and up to 1.1 and 1.7 too low (MgO), and seven faces' affinities 0.3 and 0.4 eV off on average, and up to 0.9 and 1.2; the surface energy is untested."}, "notes": ["The cut leaves half of one plane on each side, and a face that ends in a whole plane can have very different values.", "The cut breaks 18.9 Nb–O (2.08 to 2.37 Å) and 7.6 Ag–O (2.48 to 2.73 Å) bonds per nm², for the two new faces together.", "The slab is bare and stoichiometric. A learned potential (PET-OMat) chose its cut and starting positions, from which r²SCAN relaxed it, with its middle held. A reconstruction may have been missed.", "The remaining notes are on the crystal's structure and ground state.", "The measured crystal that matches it was made under high pressure, and may be only metastable at normal pressure.", "A real form can lie above another if it is made at high pressure or temperature. DFT can also misrank two forms, as r²SCAN puts rutile above anatase, and hcp Co above bcc.", "r²SCAN puts Cu's and Ag's filled d levels too high, so such a compound's gap is typically 0.8 to 1.5 eV too narrow, and can close."], "caution": "Some of these results are doubtful; see the notes after them.", "structure": {"cell": {"a": 7.396, "b": 10.359, "c": 7.048}, "sites": [["Ag", "4a", 0, 0, 0.25], ["Nb", "4b", 0.5, 0, 0.25], ["Nb", "8j", 0.2453, 0.2338, 0], ["O", "8j", 0.0124, 0.1684, 0], ["O", "8j", 0.1097, 0.5744, 0], ["O", "16k", 0.1924, 0.3581, 0.1994]], "relaxed_in": "r²SCAN", "starting_structure": "a measured one from the Crystallography Open Database", "slab": {"atoms": 96, "thickness_A": 20.4, "surface_cell": {"a": 7.28, "b": 7.27, "gamma": 90.8}}}, "values": {"surface_energy_J_per_m2": 0.92, "ionisation_energy_eV": 6.96, "electron_affinity_eV": 5.05, "ionisation_energy_hse06_eV": 7.85, "electron_affinity_hse06_eV": 4.81, "gap_at_face_eV": 1.9, "tensile_surface_stress_averaged_over_directions_N_per_m": 2.2, "outer_atoms_move_out_from_slab_middle_A": {"O": -0.06}}, "ground_state": {"method": "r²SCAN", "program": "dft", "energy_above_hull_meV_per_atom": 9, "magnetic_order": "none"}, "notes_on_the_results": {"notes": ["Relaxing moves Ag atoms by up to 1.2 Å, so the values are of a face that has rearranged, and may no longer end as it was cut.", "The remaining notes are on the crystal's structure and ground state.", "The crystal lies 9 meV per atom above another structure of this formula, one built by analogy with a form of AgTa₃O₈, in space group P2_1/c."]}, "run_times": {"this_property": ["The learned potential PET-OMat, first guess at the structure, which DFT may not use (24 atoms): 11 s on 4 vCPUs (AMD EPYC).", "The learned potential PET-OMat, screening and relaxations of candidate slabs, 4 runs: from 3.4 min (at most 128 atoms, 1 face) to 14 min (at most 128 atoms, 12 faces) on 16 vCPUs, summing to 28 min.", "r²SCAN relaxation in a fixed cell, 2 runs (48 atoms, 9 k-points, cell with vacuum): 55 s (7 steps) and 88 s (9 steps) on 4 vCPUs (Intel Xeon 6975P-C).", "r²SCAN relaxation in a fixed cell (72 atoms, 9 k-points, cell with vacuum, 9 steps): 5 s on one H100 GPU.", "r²SCAN single point, 6 runs: from 9 s (24 atoms, 45 k-points) to 65 s (48 atoms, 9 k-points, cell with vacuum) on 4 vCPUs, summing to 3.3 min.", "r²SCAN relaxation in a fixed cell, 5 runs (9 k-points, cell with vacuum): from 24 s (48 atoms, 8 steps) to 2.1 min (72 atoms, 16 steps) on 16 vCPUs (Intel Xeon), summing to 5.9 min.", "r²SCAN single point, 7 runs (cell with vacuum): from 14 s (48 atoms, 9 k-points) to 27 s (72 atoms, 9 k-points) on 16 vCPUs, summing to 2.1 min.", "r²SCAN single point, 3 runs (48 atoms, 4 k-points, cell with vacuum): 27 to 31 s each on 4 vCPUs (Intel Xeon), summing to 87 s.", "r²SCAN single point with band energies, 4 runs (9 k-points, cell with vacuum): from 24 s (72 atoms, bands at 20 k-points) to 78 s (96 atoms, bands at 20 k-points) on 16 vCPUs, summing to 2.5 min.", "r²SCAN single point with band energies, 2 runs (24 atoms, bands at 1 k-point): 11 s (3×3×3 k-mesh) and 14 s (45 k-points) on 4 vCPUs (Intel Xeon).", "HSE06 single point with band energies (24 atoms, 45 k-points, bands at 2 k-points): 27 s on 16 vCPUs (Intel Xeon).", "HSE06 single point, 4 runs (4 k-points, cell with vacuum): from 36 s (48 atoms) to 52 s (72 atoms) on 16 vCPUs, summing to 2.9 min.", "Together these used 12 vCPU-hours and 5 s of an H100.", "These runs were for 4 cuts of its faces together."]}}